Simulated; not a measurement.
{"formula": "HfVGe", "space_group": "P4/nmm", "property": "shifts of the vibrations at Γ with pressure", "method": {"name": "harmonic modes at Γ, from force constants by displacements in r²SCAN, in cells with 2% less and more volume, with the shape and atoms relaxed, in the same magnetic order", "program": "The DFT code, with our own scripts for the modes and their slopes", "known_error": "In our only test on a metal, Sb, the slope was nearly twice the measured one, while in 14 insulators without moments, half of 62 measured slopes, all under 10 cm⁻¹ per GPa, were met within 0.4."}, "notes": ["A Grüneisen parameter is −d ln ν/d ln V, and a slope is that times the frequency over the bulk modulus, both at zero pressure and 0 K.", "In our tests, two codes' Grüneisen parameters differed by up to 0.15 for lines above 170 cm⁻¹, and mostly by up to 0.4 for those from 90 to 150, and none under 90 was compared. For a line near 90 cm⁻¹ that pressure softens fast, they were −5.9 and −4.4.", "In our tests on 20 non-magnetic metals in r²SCAN, 1.5 times the k-points along each axis changed the highest line's Grüneisen parameter by 3% or less in 18, and by 10 and 14% in the other two.", "The k-points can move a metal's low modes far: in our tests a denser mesh raised one by half in one metal, and made a large imaginary one real in another.", "The values leave out spin–orbit coupling."], "caution": "Some of these results are doubtful; see the notes after them.", "structure": {"origin_choice": 2, "cell": {"a": 3.691, "c": 7.26}, "sites": [["Hf", "2c", 0.25, 0.25, 0.3622], ["V", "2a", 0.75, 0.25, 0], ["Ge", "2c", 0.25, 0.25, 0.7496]], "relaxed_in": "r²SCAN", "starting_structure": "a calculated one from the Open Quantum Materials Database"}, "values": {"highest_mode_slope_cm-1_per_GPa": 3.0, "highest_mode_gruneisen_parameter": 1.36, "least_gruneisen_parameter_of_modes_from_50_cm-1": 1.2, "modes": [{"frequency_cm-1": 103, "symmetry": "Eg", "allowed_in": "Raman", "gruneisen_parameter": 1.2, "slope_cm-1_per_GPa": 0.9, "kinetic_energy_and_motion": "Hf 75%, Ge 23%"}, {"frequency_cm-1": 139, "symmetry": "A1g", "allowed_in": "Raman", "gruneisen_parameter": 1.8, "slope_cm-1_per_GPa": 1.7, "kinetic_energy_and_motion": "Hf 98%"}, {"frequency_cm-1": 163, "symmetry": "Eu", "allowed_in": "infrared", "gruneisen_parameter": 1.5, "slope_cm-1_per_GPa": 1.7, "kinetic_energy_and_motion": "V 65%, Hf 31%"}, {"frequency_cm-1": 173, "symmetry": "A2u", "allowed_in": "infrared", "gruneisen_parameter": 1.43, "slope_cm-1_per_GPa": 1.7, "kinetic_energy_and_motion": "Hf 41%, Ge 35%, V 24%; stretches Hf–Ge"}, {"frequency_cm-1": 209, "symmetry": "A1g", "allowed_in": "Raman", "gruneisen_parameter": 1.61, "slope_cm-1_per_GPa": 2.3, "kinetic_energy_and_motion": "Ge 98%; stretches Hf–Ge and V–Ge"}, {"frequency_cm-1": 222, "symmetry": "Eg", "allowed_in": "Raman", "gruneisen_parameter": 1.52, "slope_cm-1_per_GPa": 2.3, "kinetic_energy_and_motion": "Ge 65%, Hf 25%; stretches Hf–Ge"}, {"frequency_cm-1": 248, "symmetry": "Eu", "allowed_in": "infrared", "gruneisen_parameter": 1.59, "slope_cm-1_per_GPa": 2.7, "kinetic_energy_and_motion": "Ge 72%, V 18%; stretches Hf–Ge"}, {"frequency_cm-1": 301, "symmetry": "Eg", "allowed_in": "Raman", "gruneisen_parameter": 1.85, "slope_cm-1_per_GPa": 3.8, "kinetic_energy_and_motion": "V 88%; stretches V–Ge"}, {"frequency_cm-1": 303, "symmetry": "A2u", "allowed_in": "infrared", "gruneisen_parameter": 1.7, "slope_cm-1_per_GPa": 3.6, "kinetic_energy_and_motion": "V 59%, Ge 41%; stretches V–Ge"}, {"frequency_cm-1": 314, "symmetry": "B1g", "allowed_in": "Raman", "gruneisen_parameter": 1.36, "slope_cm-1_per_GPa": 3.0, "kinetic_energy_and_motion": "V 100%; stretches V–Ge"}], "bulk_modulus_GPa": 145, "percent_change_of_axes_for_1_percent_of_volume": {"a": 0.36, "c": 0.28}}, "ground_state": {"method": "r²SCAN", "program": "dft", "energy_above_hull_meV_per_atom": 0, "magnetic_order": "antiferromagnetic", "kind_of_order_is_decided_in_this_method": false}, "notes_on_the_results": {"notes": ["If it's really a metal, free electrons largely hide the infrared lines.", "A separate calculation of its harmonic spectrum, by frozen waves, found no imaginary mode at its own wavevectors.", "The remaining notes are on the crystal's structure and ground state.", "The magnetic order is undecided, since the lowest states are too close to rank with confidence. Only some starts reach its moments, and DFT often gives such a metal moments that the real one lacks, so this one's may not be real."]}, "run_times": {"this_property": ["r²SCAN relaxation in a fixed cell, 6 runs (12 atoms, 484 k-points, spin-polarised): from 36 s (2 steps) to 65 s (4 steps) on 16 vCPUs (AMD EPYC), summing to 5.2 min.", "r²SCAN finite-difference Γ-point phonons with their ground state, 3 runs (12 atoms, 484 k-points, spin-polarised): 13 to 15 min each on 16 vCPUs (AMD EPYC), summing to 43 min.", "Together these used 13 vCPU-hours."]}}